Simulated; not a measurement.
{"formula": "Rb4Zn2SnGe", "space_group": "Amm2", "property": "refractive index and optical absorption", "method": {"name": "r²SCAN by independent particles, moved to HSE06's gap, without excitons, local fields, phonons or spin–orbit coupling", "program": "dft", "known_error": "In our tests on 54 crystals with direct gaps over 1.2 eV, it missed the refractive index measured below the gap by 3% on average, while Abbe numbers were about a quarter too high, and absorption near the edge was often only half the measured."}, "structure": {"cell": {"a": 6.583, "b": 11.2, "c": 8.054}, "sites": [["Rb", "4d", 0, 0.1624, 0], ["Rb", "4e", 0.5, 0.1704, 0.3025], ["Zn", "4c", 0.2716, 0, 0.6698], ["Sn", "2a", 0, 0, 0.4363], ["Ge", "2b", 0.5, 0, 0.9002]], "relaxed_in": "r²SCAN", "starting_structure": "a calculated one from the Open Quantum Materials Database"}, "values": {"refractive_index_at_long_wavelengths": 3.0, "electronic_permittivity": 9.03, "refractive_index_at_589_nm": 4.23, "refractive_index_at_589_nm_by_polarisation": {"along a": 3.98, "along b": 3.61, "along c": 5.09}, "birefringence_at_long_wavelengths": 0.593, "birefringence_at_589_nm": 1.477, "abbe_number": null, "onset_of_direct_absorption_at_1_per_μm_eV": 1.09, "onset_above_band_gap_eV": 0.33, "onset_of_direct_absorption_at_10_per_μm_eV": 1.76, "direct_absorption_at_589_nm_per_μm": 37, "efficiency_of_an_ideal_solar_cell_0.5_μm_thick_by_direct_absorption_percent": 20.0}, "ground_state": {"method": "r²SCAN", "program": "dft", "energy_above_hull_meV_per_atom": 0, "magnetic_order": "none"}, "notes_on_the_results": {"notes": ["Every transition is moved up by 0.16 eV, which makes the least direct gap 0.86 eV, as in HSE06. The band gap in HSE06 is 0.76 eV, and without phonons nothing is absorbed between the two.", "The transition across r²SCAN's least direct gap, at Γ, is weak: its Kane energy 2|p|²/m is 0.17 eV, as a mean over polarisations (0.00 along a, 0.50 along b and 0.00 along c). The first transition at that point whose mean Kane energy is 1 eV or more lies 1.04 eV higher.", "Some polarisation reaches 1 per μm at 0.89 eV, and at 1.60 eV all of them do, a spread of 0.71 eV. By axis, it is first reached at 1.60 eV along a, 0.89 eV along b and 1.29 eV along c.", "Up to 8 eV, the mean ε₂, smoothed by 0.1 eV, has peaks of 17 at 2.2 eV, 7.3 at 4.0 eV and 5.4 at 5.0 eV.", "Light of 589 nm lies above the direct gap, so the index there is the real part of a complex one, which we haven't tested and which can change fast with the wavelength. The mean index doesn't rise from 656 nm to 486, where it is 4.41 and 3.04, so it has no Abbe number.", "Sunlight (AM1.5G) offers 56.9 mA/cm² above the band gap of 0.76 eV, of which a film 500 nm thick on a mirror, with no reflection at its front, absorbs 45.6 by direct transitions. With only the radiative loss of a perfect absorber with that gap, a film's efficiency would be 20.0%.", "The onsets share the error of HSE06's gap. In our tests on 27 semiconductors to which it gave under 1 eV, HSE06 missed the measured gap by 0.2 eV on average.", "The remaining notes are on the crystal's structure and ground state.", "At its size, the gap in r²SCAN is typically 20 to 40% too narrow, by our tests, and can be under half the real one."]}, "run_times": {"this_property": ["HSE06 single point with band energies (8 atoms, 60 k-points, bands at 4 k-points): 29 s on 16 vCPUs (Intel Xeon).", "r²SCAN single point with independent-particle optics (8 atoms, 128 k-points, 64-point k-mesh for the optics, 95 bands, k·p interpolation between the k-points): 77 s on 4 vCPUs (Intel Xeon).", "r²SCAN single point with independent-particle optics (8 atoms, 128 k-points, 1 k-point for the optics, 15 empty bands): 39 s on 4 vCPUs (Intel Xeon).", "Together these used 15 vCPU-minutes."]}}